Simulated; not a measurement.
{"formula": "Ti2Ta5", "space_group": "I4/mmm", "property": "plasma frequency and Fermi velocity", "method": {"name": "r²SCAN", "program": "The DFT code and BoltzTraP2 26.3.1", "known_error": "In our tests on 28 metals, its plasma frequencies missed the measured ones by 13% in the median and were mostly too high, most of all in the magnets Fe and FeSn, at 1.7 and 2.6 times the measured."}, "notes": ["BoltzTraP2 interpolated the bands from 2587 irreducible k-points. The sums over the Fermi surface are at 300 K, without spin–orbit coupling. The plasma frequency is Drude's, unscreened. All electrons are taken to have one mean free path λ, which isn't calculated. Correlations that make electrons heavier are left out.", "These are the figures of the magnetic order that is given, and can change much with that order.", "The remaining notes are on the crystal's structure and ground state.", "r²SCAN can give a metal moments that are too large, or that the real one lacks, and can choose the wrong order."], "caution": "The crystal's structure or ground state is in some doubt; see the notes after the results.", "structure": {"cell": {"a": 3.307, "c": 22.938}, "sites": [["Ti", "4e", 0, 0, 0.2865], ["Ta", "2a", 0, 0, 0], ["Ta", "4e", 0, 0, 0.1428], ["Ta", "4e", 0, 0, 0.4277]], "relaxed_in": "r²SCAN", "starting_structure": "a calculated one from the Alexandria database"}, "values": {"plasma_frequency_eV": 4.89, "rms_fermi_velocity_1e5_m_per_s": 3.56, "resistivity_times_mean_free_path_1e-16_ohm_m2": 7.96, "lowest_plasma_frequency_eV": 3.27, "highest_plasma_frequency_eV": 5.52, "resistivity_times_mean_free_path_along_best_axis_1e-16_ohm_m2": 6.2, "resistivity_times_mean_free_path_along_worst_axis_1e-16_ohm_m2": 18.5}, "ground_state": {"method": "r²SCAN", "program": "dft", "energy_above_hull_meV_per_atom": 51, "magnetic_order": "antiferromagnetic"}, "notes_on_the_results": {"notes": ["The plasma frequency is 5.52 eV in the ab plane and 3.27 along c, with a root mean square of 4.89. On their own k-mesh, these sums have 1.29 states per eV and atom at the Fermi level.", "The resistivity times λ is 6.20 × 10⁻¹⁶ Ω m² in the ab plane and 18.5 along c, with a harmonic mean of 7.96.", "The remaining notes are on the crystal's structure and ground state.", "In its magnetic order, a distortion strains the crystal by up to 0.5%, which is averaged out in the structure that is given."]}, "run_times": {"this_property": ["r²SCAN single point with band energies, 14 runs (14 atoms, 432 k-points, spin-polarised): from 23 s (bands at 68 k-points) to 76 s (bands at 320 k-points) on 16 vCPUs, summing to 14 min.", "BoltzTraP2, band interpolation and Boltzmann transport, 5 runs (14 atoms, 30 bands): from 6 s (68 irreducible k-points) to 55 s (2,587 irreducible k-points) on 4 vCPUs (AMD EPYC), summing to 93 s.", "Together these used 3.8 vCPU-hours."]}}